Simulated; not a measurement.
{"material": "amorphous SiO₂/largely crystalline HfO₂ with an oxide layer of 75% Tm and 25% In", "family": "dipole layers between amorphous silica and largely crystalline hafnia", "design": {"dopant": "Tm", "codopant": "In", "share": 25}, "added_cations_1e14_per_cm2": {"In": 1.81, "Tm": 5.44}, "method": "Learned potentials made this structure. NEP89 quenched the two films, and PET-MAD relaxed them, and then, with every mass set to 25 u, melted the middle of the stack at 5000 K, held it at 3200 K for 4.5 ps, cooled it to 1400 K in 9 ps and then to 100 K, and relaxed it. r²SCAN in our DFT code at 500 eV (PAW, Γ point, dipole correction) then relaxed it for up to 12 steps, towards 0.12 eV/Å. Atoms tagged 0 stayed where the potentials put them, and those tagged 2 moved as one body. The undoped stacks' and crystalline oxides' values were calculated beforehand in our DFT code, with the same PAW files. A threshold shift is the vacuum step of a blank, which is the same stack with a layer of HfO₂, less this stack's. The learned potential is poor for open 4f shells, so it melted Lu in place of Tm, and only the DFT relaxation tells the two apart. There Tm is trivalent, with its 4f electrons held in the core, so their levels are left out of the gap.", "check_against_measurements": "This method missed its check: for six elements, differences between mean shifts were 0.32 V off, where 0.25 was allowed and predicting no change gives 0.44. That supports a large change's direction, and not its size. The other quantities are unchecked. No measured shift was compared for In. No measured shift was compared for Tm.", "limits": "There is no silicon channel, gate metal or fixed charge, and the layer was put at the interface by hand. The potentials have no explicit long-range electrostatics. PET-MAD's energies favour large dipoles more than r²SCAN's do, so it probably exaggerates differences between layers. The slab's free faces can set its gap. The melt's height is fixed by an assumed volume for each oxide, which the added thickness mostly repeats.", "note": "This is one small glass. Its step scatters from glass to glass by 0.6 to 1.2 V, depending on the layer, so only the mean of many is a prediction. A state's shares are as our DFT code divides it among the atoms, and another division would give other shares.", "caution": "Some of these results are doubtful; see the notes after them.", "zero_of_the_shifts": "The blank only adds HfO₂ to HfO₂, which should shift nothing, yet its vacuum step lies 0.26 ± 0.05 V from that of the stack with no layer, for an unknown cause. So the zero of these shifts is unsure by about that much, and those from the blank were mostly more negative than the measured ones. This layer's mean shift is negative from the blank and positive from the stack with no layer, so the calculation doesn't show which way it moves a threshold.", "threshold_shift_of_all_cells_V": {"mean": -0.171, "standard_error": 0.075, "cells": 128, "mean_from_the_stack_with_no_layer": 0.094}, "r2SCAN": {"vacuum_step_hafnia_less_silica_eV": -2.078, "slab_gap_eV": 3.666, "highest_filled_state_shares": {"O": 0.95, "Si": 0.03, "Hf": 0.0, "Tm": 0.02, "In": 0.0}, "lowest_empty_state_shares": {"O": 0.55, "Si": 0.03, "Hf": 0.09, "Tm": 0.03, "In": 0.31}, "threshold_shift_V": 0.301, "largest_force_left_eV_per_angstrom": 0.092, "dopants": {"In": {"effective_coordination_number": 3.86, "oxygen_bond_angstrom": 2.057, "share_of_its_oxygens_on_Si": 0.5, "share_of_its_oxygens_on_Hf": 0.25}, "Tm": {"effective_coordination_number": 4.71, "oxygen_bond_angstrom": 2.176, "share_of_its_oxygens_on_Si": 0.88, "share_of_its_oxygens_on_Hf": 0.12}}, "Si_O_Si_bridges": 37, "oxygens_on_one_Si": 22, "O_O_bonds": 0}, "structure_from_the_learned_potentials": {"cell_angstrom": [10.5, 10.5, 30.0], "elements": "O O Si O Si Si Si O O O O Si O O O O O O O Si O Si O Si O Si Si O O Si O Si O O O O O Si O O Si O Si Si O O Si O O O O Si Si O O O Si O Si O O O O O O O O Si O Si Si O O O O O Hf O O Hf Hf Hf O O Hf O O O O O Hf O O Hf Hf Hf Hf O O O O O Hf O Hf O O O Hf O O O O O O O Hf Hf Hf Hf Hf O Hf Hf O O O O O O Hf O O Hf O O O Hf O O Hf O O O O O O O O Tm Tm O Tm Tm O In Tm O O O Tm O O In", "tags": "10101110010010010110101010010010010000111011101000000100111001110110001011212111111121122221121212111121122121122222111111212111111121111221111111111111111111111111", "positions_angstrom": [[3.564, 1.128, 10.129], [4.858, 1.587, 7.873], [5.082, 7.01, 9.756], [4.294, 5.002, 6.951], [9.602, 5.401, 12.408], [1.696, 3.714, 12.898], [3.038, 6.551, 15.331], [9.667, 4.363, 6.356], [8.791, 8.791, 8.499], [0.182, 4.205, 12.7], [9.619, 6.216, 8.019], [8.195, 3.984, 6.977], [4.382, 6.283, 11.083], [8.882, 0.385, 5.404], [7.023, 5.058, 6.62], [0.058, 3.151, 9.859], [2.601, 3.229, 6.14], [2.91, 10.347, 12.783], [8.508, 9.229, 12.066], [2.325, 1.642, 6.241], [6.253, 4.397, 14.385], [7.65, 1.052, 6.25], [7.568, 1.094, 14.385], [9.894, 7.629, 8.756], [9.488, 0.077, 10.071], [5.708, 5.776, 7.208], [1.197, 8.036, 6.48], [2.131, 3.402, 14.466], [0.794, 8.129, 8.077], [0.125, 5.529, 6.925], [5.96, 8.184, 10.361], [8.999, 10.402, 8.505], [2.305, 1.253, 7.844], [6.725, 6.93, 13.517], [0.942, 1.291, 5.498], [7.701, 0.554, 7.802], [5.988, 5.991, 8.796], [3.509, 1.893, 8.75], [5.402, 2.688, 12.5], [8.355, 2.731, 11.073], [7.219, 5.691, 14.356], [0.524, 9.231, 5.627], [6.357, 1.179, 15.501], [1.879, 9.132, 12.597], [9.111, 5.207, 10.86], [8.339, 3.732, 8.573], [9.24, 0.733, 14.564], [3.242, 3.494, 8.76], [4.696, 9.592, 7.316], [5.389, 7.23, 6.547], [7.774, 2.646, 6.198], [4.857, 0.524, 6.615], [4.173, 8.086, 7.224], [3.761, 6.683, 13.814], [3.883, 7.493, 8.718], [3.593, 0.827, 5.632], [9.089, 3.753, 10.018], [9.449, 9.682, 14.848], [3.283, 6.438, 12.259], [1.544, 5.079, 7.585], [6.196, 0.616, 5.717], [9.617, 1.481, 13.168], [1.973, 2.371, 12.103], [10.069, 7.801, 10.355], [0.556, 6.672, 5.859], [0.623, 9.762, 11.748], [8.388, 4.863, 13.42], [10.387, 0.167, 5.984], [2.803, 8.039, 6.364], [2.924, 4.26, 7.355], [9.718, 9.209, 11.088], [10.269, 0.291, 7.595], [5.031, 2.742, 21.314], [8.456, 0.966, 21.756], [6.085, 4.502, 22.772], [5.363, 9.997, 13.099], [1.81, 6.248, 23.749], [5.044, 6.245, 21.322], [2.978, 1.11, 19.956], [1.602, 6.272, 20.0], [7.158, 6.26, 17.803], [3.447, 0.93, 17.995], [7.698, 6.149, 15.841], [8.502, 7.962, 21.784], [9.495, 0.999, 23.526], [6.822, 2.482, 16.317], [7.674, 6.278, 19.981], [6.084, 1.001, 22.779], [8.281, 2.749, 23.873], [3.14, 8.0, 23.71], [6.973, 6.254, 22.154], [2.214, 9.661, 18.261], [4.702, 2.525, 18.041], [1.81, 9.745, 23.752], [4.099, 7.997, 21.9], [6.974, 2.75, 22.154], [1.479, 2.758, 20.016], [8.279, 6.244, 23.869], [6.185, 10.23, 16.197], [9.951, 9.802, 19.262], [3.13, 7.993, 20.069], [0.55, 1.05, 20.626], [9.497, 4.5, 23.514], [2.541, 2.768, 21.883], [6.73, 2.962, 18.202], [3.136, 0.998, 23.7], [0.059, 2.742, 22.81], [5.627, 4.869, 18.153], [6.974, 9.752, 22.157], [8.499, 4.557, 21.772], [2.565, 6.209, 21.872], [8.279, 9.746, 23.879], [0.058, 6.247, 22.813], [0.058, 9.745, 22.822], [6.083, 8.001, 22.78], [0.77, 4.495, 24.586], [4.072, 4.49, 21.86], [4.057, 1.01, 21.874], [6.761, 9.579, 18.113], [9.171, 4.564, 19.814], [3.697, 4.441, 17.938], [0.644, 4.525, 20.567], [9.496, 8.0, 23.522], [9.13, 7.974, 19.808], [3.138, 4.501, 23.698], [8.182, 8.083, 17.939], [7.579, 0.974, 18.334], [2.548, 9.785, 21.895], [10.026, 6.822, 12.969], [4.773, 9.998, 18.398], [3.691, 8.153, 18.121], [5.005, 9.764, 21.372], [0.77, 1.0, 24.596], [9.043, 1.048, 19.801], [2.684, 6.288, 18.215], [5.653, 7.662, 18.045], [10.14, 6.262, 19.103], [1.809, 2.747, 23.747], [0.769, 7.994, 24.594], [7.438, 9.546, 20.111], [1.431, 9.781, 20.115], [10.006, 2.748, 19.179], [7.55, 2.845, 20.151], [3.124, 4.382, 19.91], [9.867, 1.651, 15.777], [2.088, 2.829, 17.879], [1.622, 8.857, 14.158], [2.7, 4.914, 12.428], [4.89, 1.55, 14.884], [10.415, 7.796, 14.751], [0.126, 1.671, 11.311], [2.733, 0.727, 16.106], [4.412, 3.549, 14.233], [7.506, 2.831, 12.965], [3.609, 7.963, 16.035], [4.409, 0.995, 11.91], [6.602, 8.548, 12.286], [3.72, 5.143, 15.958], [0.608, 7.984, 20.58], [1.45, 6.476, 15.403], [3.85, 9.899, 14.729], [8.141, 4.444, 18.047], [2.372, 7.741, 11.877], [1.262, 2.19, 15.933]]}, "structure_after_r2SCAN": {"cell_angstrom": [10.5, 10.5, 30.0], "elements": "O O Si O Si Si Si O O O O Si O O O O O O O Si O Si O Si O Si Si O O Si O Si O O O O O Si O O Si O Si Si O O Si O O O O Si Si O O O Si O Si O O O O O O O O Si O Si Si O O O O O Hf O O Hf Hf Hf O O Hf O O O O O Hf O O Hf Hf Hf Hf O O O O O Hf O Hf O O O Hf O O O O O O O Hf Hf Hf Hf Hf O Hf Hf O O O O O O Hf O O Hf O O O Hf O O Hf O O O O O O O O Tm Tm O Tm Tm O In Tm O O O Tm O O In", "tags": "10101110010010010110101010010010010000111011101000000100111001110110001011212111111121122221121212111121122121122222111111212111111121111221111111111111111111111111", "positions_angstrom": [[3.542, 1.115, 10.124], [4.858, 1.587, 7.873], [5.076, 7.0, 9.743], [4.294, 5.002, 6.951], [9.605, 5.303, 12.44], [1.748, 3.633, 12.958], [3.097, 6.403, 15.28], [9.667, 4.363, 6.356], [8.791, 8.791, 8.499], [0.282, 4.194, 12.66], [9.619, 6.216, 8.019], [8.195, 3.984, 6.977], [4.407, 6.249, 11.077], [8.882, 0.385, 5.404], [7.023, 5.058, 6.62], [0.106, 3.156, 9.831], [2.601, 3.229, 6.14], [2.946, 10.076, 12.613], [8.447, 9.216, 12.034], [2.325, 1.642, 6.241], [6.26, 4.12, 14.287], [7.65, 1.052, 6.25], [7.585, 0.908, 14.302], [9.894, 7.629, 8.756], [9.498, 0.052, 10.068], [5.708, 5.776, 7.208], [1.197, 8.036, 6.48], [2.12, 3.292, 14.532], [0.794, 8.129, 8.077], [0.125, 5.529, 6.925], [5.937, 8.185, 10.354], [8.999, 10.402, 8.505], [2.305, 1.253, 7.844], [6.737, 6.644, 13.469], [0.942, 1.291, 5.498], [7.701, 0.554, 7.802], [5.988, 5.991, 8.796], [3.509, 1.893, 8.75], [5.438, 2.357, 12.496], [8.433, 2.633, 11.016], [7.215, 5.424, 14.336], [0.524, 9.231, 5.627], [6.422, 0.91, 15.465], [1.829, 8.934, 12.521], [9.087, 5.133, 10.9], [8.339, 3.732, 8.573], [9.257, 0.611, 14.5], [3.242, 3.494, 8.76], [4.696, 9.592, 7.316], [5.389, 7.23, 6.547], [7.774, 2.646, 6.198], [4.857, 0.524, 6.615], [4.173, 8.086, 7.224], [3.787, 6.724, 13.779], [3.883, 7.493, 8.718], [3.593, 0.827, 5.632], [9.121, 3.716, 9.999], [9.508, 9.566, 14.762], [3.309, 6.324, 12.257], [1.544, 5.079, 7.585], [6.196, 0.616, 5.717], [9.646, 1.408, 13.134], [2.013, 2.277, 12.183], [10.023, 7.757, 10.359], [0.556, 6.672, 5.859], [0.588, 9.657, 11.745], [8.466, 4.658, 13.476], [10.387, 0.167, 5.984], [2.803, 8.039, 6.364], [2.924, 4.26, 7.355], [9.671, 9.175, 11.076], [10.269, 0.291, 7.595], [5.05, 2.554, 21.264], [8.47, 0.777, 21.715], [6.1, 4.314, 22.726], [5.36, 9.768, 13.128], [1.825, 6.06, 23.703], [5.061, 6.058, 21.277], [3.003, 0.921, 19.894], [1.617, 6.083, 19.955], [7.138, 6.054, 17.8], [3.423, 0.769, 17.901], [7.601, 5.896, 15.837], [8.522, 7.765, 21.748], [9.51, 0.811, 23.48], [6.837, 2.229, 16.296], [7.691, 6.079, 19.957], [6.098, 0.813, 22.733], [8.296, 2.561, 23.827], [3.155, 7.812, 23.664], [6.988, 6.066, 22.108], [2.218, 9.484, 18.221], [4.696, 2.352, 17.979], [1.826, 9.557, 23.706], [4.114, 7.811, 21.859], [6.989, 2.562, 22.108], [1.502, 2.576, 19.977], [8.294, 6.056, 23.823], [6.463, 9.957, 16.156], [9.975, 9.619, 19.223], [3.139, 7.821, 20.032], [0.572, 0.868, 20.605], [9.512, 4.312, 23.468], [2.566, 2.579, 21.841], [6.727, 2.752, 18.158], [3.151, 0.809, 23.654], [0.074, 2.554, 22.764], [5.622, 4.677, 18.144], [6.989, 9.563, 22.111], [8.516, 4.366, 21.734], [2.583, 6.025, 21.83], [8.294, 9.557, 23.833], [0.073, 6.059, 22.767], [0.072, 9.557, 22.776], [6.098, 7.813, 22.734], [0.786, 4.307, 24.54], [4.087, 4.304, 21.812], [4.07, 0.825, 21.822], [6.788, 9.371, 18.069], [9.184, 4.368, 19.771], [3.701, 4.271, 17.879], [0.657, 4.337, 20.537], [9.511, 7.812, 23.476], [9.15, 7.79, 19.77], [3.153, 4.313, 23.652], [8.208, 7.864, 17.9], [7.57, 0.783, 18.358], [2.568, 9.602, 21.855], [9.947, 6.743, 13.012], [4.782, 9.851, 18.191], [3.71, 7.993, 18.092], [5.024, 9.58, 21.31], [0.785, 0.812, 24.55], [9.066, 0.868, 19.766], [2.694, 6.113, 18.18], [5.664, 7.487, 18.1], [10.159, 6.071, 19.06], [1.824, 2.558, 23.701], [0.784, 7.806, 24.548], [7.475, 9.332, 20.086], [1.448, 9.598, 20.075], [10.034, 2.557, 19.136], [7.579, 2.667, 20.12], [3.142, 4.21, 19.864], [9.808, 1.514, 15.755], [2.09, 2.667, 17.848], [1.629, 8.726, 14.107], [2.862, 4.767, 12.541], [4.903, 1.22, 14.954], [10.436, 7.665, 14.806], [0.186, 1.639, 11.266], [2.645, 0.548, 16.044], [4.426, 3.211, 14.176], [7.545, 2.647, 12.896], [3.611, 7.806, 16.036], [4.509, 0.674, 11.793], [6.619, 8.334, 12.314], [3.801, 5.021, 15.899], [0.62, 7.796, 20.545], [1.509, 6.3, 15.319], [3.746, 9.672, 14.642], [8.139, 4.243, 18.018], [2.246, 7.497, 11.84], [1.208, 2.043, 15.92]]}, "notes_on_the_results": {"known_limit": "Where our DFT code holds a lanthanide's 4f shell in the core, it uses pslibrary's PAW files with an added f projector. That projector was set by agreement with VASP, so a repeat in VASP isn't wholly independent. "}, "run_times": ["melt and quench of 2 cells with the learned potential PET-MAD, 64 runs (164 atoms): 2,062 to 6,628 s each on 4 vCPUs (AMD EPYC, Intel Xeon).", "r²SCAN relaxation in our DFT code, 128 runs (164 atoms): 166 to 1,168 s each on 16 vCPUs (AMD EPYC, Intel Xeon).", "HSE06 single point in our DFT code, 4 runs (164 atoms): 522 to 1,091 s each on 16 vCPUs (AMD EPYC, Intel Xeon)."]}